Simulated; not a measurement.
{"formula": "Zr2WO4(PO4)2", "space_group": "Pbcn", "property": "orbital make-up of the electronic states", "method": {"name": "r²SCAN, with Löwdin's projections of the states", "program": "our DFT code", "known_error": "In our tests on 61 crystals, our DFT code and VASP agreed within 0.05 eV on a centre and 1 point on a share nine times in ten, but another choice of orbitals often changes a share by 10 to 60% of itself, and typically moves a centre by 0.1 eV, or by 0.3 for an early metal's d and 0.7 for a metal's p."}, "notes": ["Our DFT code projects the states on free atoms' orbitals, made orthogonal by Löwdin's method, and our own script averages over energy, so counts and shares are approximate.", "A shell's centre is the mean energy of the middle 80% of its filled states, over all its element's atoms, and its marks are the means around their 10% and 90% points. Its count includes its share of the bonds, so a formally empty shell has one too.", "What a shell has below the lowest energy that is counted, as in the 2s bands of N, O and F, is left out, so its count can be short.", "Energies are from the valence-band top, and states are counted down to −12 eV. A shell may have gaps between its marks, so its centre is a mean and needn't be a level. Weight in a distant band can pull a mark far out, and the centre too.", "The shares of the highest filled and the lowest empty state are means over any states that are degenerate with them. Those within 0.3 eV can differ, since a flatter band nearby can outweigh that state.", "The rest of the states lies in shells that aren't named, such as most elements' outer s, or in no orbital, as between the atoms. Most metals' empty p shells aren't projected on, so their neighbours' counts and shares take in part of that weight.", "These states are calculated without spin–orbit coupling, which would split W 5d.", "The remaining notes are on the crystal's structure and ground state.", "In a wide-gap oxide of Ti, V, Nb, Ta, Mo or W, the gap in r²SCAN is typically 0 to 15% below the measured edge of absorption, by our tests."], "values": {"filled_shells": {"Zr 4d": {"electrons_per_atom": 1.7, "centre_eV": -3.63, "lower_mark_eV": -6.6, "upper_mark_eV": -1.1}, "W 5d": {"electrons_per_atom": 3.1, "centre_eV": -4.06, "lower_mark_eV": -4.9, "upper_mark_eV": -2.9}, "P 3p": {"electrons_per_atom": 1.0, "centre_eV": -4.86, "lower_mark_eV": -5.8, "upper_mark_eV": -2.2}, "O 2p": {"electrons_per_atom": 4.9, "centre_eV": -2.5, "lower_mark_eV": -5.5, "upper_mark_eV": -0.4}}, "shares_within_0.3_eV_of_the_valence_band_top_percent": {"O 2p": 98, "Zr 4d": 1, "the rest": 1}, "shares_within_0.3_eV_of_the_conduction_band_bottom_percent": {"W 5d": 42, "Zr 4d": 35, "O 2p": 20, "P 3p": 1, "the rest": 3}, "shares_of_the_highest_filled_state_percent": {"O 2p": 98, "Zr 4d": 1, "the rest": 1}, "shares_of_the_lowest_empty_state_percent": {"W 5d": 42, "Zr 4d": 36, "O 2p": 18, "P 3p": 1, "the rest": 3}}, "structure": {"cell": {"a": 12.385, "b": 9.23, "c": 9.407}, "sites": [["Zr", "8d", 0.1307, 0.226, 0.0479], ["W", "4c", 0, 0.5384, 0.25], ["P", "8d", 0.1433, 0.1169, 0.3947], ["O", "8d", 0.0279, 0.1698, 0.4168], ["O", "8d", 0.0701, 0.3503, 0.8727], ["O", "8d", 0.0939, 0.4263, 0.1602], ["O", "8d", 0.1517, 0.0449, 0.9289], ["O", "8d", 0.1764, 0.1412, 0.239], ["O", "8d", 0.2192, 0.2008, 0.4935]], "relaxed_in": "r²SCAN", "starting_structure": "a calculated one from the Materials Project"}, "ground_state": {"method": "r²SCAN", "program": "our DFT code", "energy_above_hull_meV_per_atom": 5, "magnetic_order": "none"}, "run_times": {"this_property": ["Our DFT code, r²SCAN single point with density of states (68 atoms, 3×3×3 k-mesh, 180-point k-mesh for the density of states): 3.0 min on 16 vCPUs (AMD EPYC)."]}}